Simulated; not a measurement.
{"formula": "Ti2CuZn8", "space_group": "C2/m", "property": "relaxed structure and formation energy", "method": {"name": "r²SCAN", "program": "dft", "known_error": "On alloys and other crystals with few anions or none in our tests, it missed measured formation enthalpies by 0.05 eV per atom and volumes by 1.5% on average. Its competing phases and elements may have used any of our builds. Put on one zero, their energies agreed within 0.13 meV per atom in nine of ten, but about one magnetic run in fifty ended in another state."}, "notes": ["A learned potential took the relaxation's first steps, and DFT finished it. No distortion of lower symmetry was looked for, except any that an order of spins or orbitals brings, so the crystal may be unstable against one.", "The hull is built from a list of measured and predicted phases of these elements, in the same method. Most of those were relaxed by a learned potential and then loosely by DFT, which in a few left the potential's cell as it was.", "In our tests the cohesive energies of 22 transition metals missed by 0.4 eV per atom on average, and a compound carries its elements' errors in proportion.", "The states at the Fermi level are averaged over about 0.1 eV.", "A label such as Zn1 counts that element's sites, in the structure's order.", "The formation energy is relative to ω-Ti (lower in r²SCAN than its usual form), fcc Cu and hcp Zn.", "Our list of phases has no other structure of this formula, so none was compared.", "r²SCAN can give a metal moments that are too large, or that the real one lacks, and can choose the wrong order."], "values": {"formation_energy_eV_per_atom": -0.115, "energy_above_hull_meV_per_atom": 82, "cohesive_energy_eV_per_atom": 2.39, "band_gap_eV": 0.0, "states_at_fermi_level_per_eV_per_atom": 0.33, "unenhanced_sommerfeld_coefficient_mJ_per_K2_per_mol_of_atoms": 0.79, "density_g_per_cm3": 7.21, "volume_Å3_per_atom": 14.28, "magnetic_order": "antiferromagnetic", "kind_of_order_is_decided_in_this_method": true, "net_moment_μB_per_formula_unit": 0.0, "dimensions_of_bonding": 3, "is_polar": false, "nearest_neighbours_Å": {"Cu–Zn": 2.51, "Zn–Zn": 2.55, "Ti–Zn": 2.65}, "neighbours": {"Ti": "10 Zn at 2.65 to 2.86 Å and 2 Ti at 2.78 Å", "Cu": "12 Zn at 2.51 to 2.89 Å [cuboctahedron]", "Zn1": "1 Cu at 2.52 Å, 8 Zn at 2.55 to 2.83 Å and 3 Ti (1 at 2.77 and 2 at 2.86 Å) [cuboctahedron]", "Zn2": "1 Cu at 2.51 Å, 6 Zn at 2.55 to 2.80 Å and 3 Ti (2 at 2.65 and 1 at 2.81 Å)", "Zn3": "7 Zn at 2.56 to 2.80 Å, 3 Ti (1 at 2.76 and 2 at 2.82 Å) and 2 Cu at 2.89 Å", "Zn4": "9 Zn at 2.59 to 2.83 Å, 2 Cu at 2.60 Å and 1 Ti at 2.85 Å [cuboctahedron]"}, "lowest_mixture_of_other_formulas": [{"formula": "TiZn2", "space_group": "P6_3/mmc", "share_of_atoms": 0.507, "formation_energy_eV_per_atom": -0.29, "structure_is_from": "the Materials Project"}, {"formula": "TiCu2Zn20", "space_group": "Fd-3m", "share_of_atoms": 0.292, "formation_energy_eV_per_atom": -0.091, "structure_is_by_analogy": true}, {"formula": "Cu17Zn35", "space_group": "P1", "share_of_atoms": 0.2, "formation_energy_eV_per_atom": -0.115, "structure_is_from": "the Materials Project"}], "energy_above_that_mixture_meV_per_atom": 82}, "structure": {"cell": {"a": 14.224, "b": 4.015, "c": 5.604, "beta": 100.99}, "sites": [["Ti", "4i", 0.2762, 0, 0.3538], ["Cu", "2a", 0, 0, 0], ["Zn", "4i", 0.0902, 0, 0.4328], ["Zn", "4i", 0.1625, 0, 0.8859], ["Zn", "4i", 0.3556, 0, 0.8426], ["Zn", "4i", 0.4673, 0, 0.268]], "relaxed_in": "r²SCAN", "before_relaxation": {"source": "a calculated one from the Alexandria database", "space_group": "C2/m", "cell": {"a": 14.436, "b": 4.024, "c": 5.76, "beta": 102.44}, "sites": [["Ti", "4i", 0.2777, 0, 0.3496], ["Cu", "2a", 0, 0, 0], ["Zn", "4i", 0.0942, 0, 0.433], ["Zn", "4i", 0.1622, 0, 0.8894], ["Zn", "4i", 0.3551, 0, 0.8342], ["Zn", "4i", 0.467, 0, 0.2719]]}}, "run_times": {"relaxation_and_ground_state": ["The learned potential PET-MAD, first guess at the structure, which DFT may not use (11 atoms): 14 s on 4 vCPUs (AMD EPYC).", "r²SCAN single point, 2 runs (11 atoms): 23 s (200 k-points, light settings) and 24 s (72 k-points, spin-polarised) on 4 vCPUs (Intel Xeon).", "r²SCAN single point, 16 runs (spin-polarised): from 6 s (11 atoms, 200 k-points, light settings) to 57 s (22 atoms, 120 k-points, light settings) on 16 vCPUs, summing to 6.8 min.", "r²SCAN relaxation, 2 runs (spin-polarised): 25 s (11 atoms, 240 k-points, 7 steps) and 3.5 min (22 atoms, 324 k-points, 6 steps) on 16 vCPUs.", "r²SCAN single point, 3 runs (22 atoms, 100 k-points, spin-polarised, light settings): 36 s to 1.7 min each on 16 vCPUs, summing to 3.0 min.", "r²SCAN single point with band energies (22 atoms, 324 k-points, bands at 236 k-points, spin-polarised): 99 s on 16 vCPUs (AMD EPYC).", "Together these used 4.2 vCPU-hours."]}}